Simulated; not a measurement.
{"formula": "W2Mo", "space_group": "P-3m1", "property": "plasma frequency and Fermi velocity", "method": {"name": "r²SCAN", "program": "The DFT code and BoltzTraP2 26.3.1", "known_error": "In our tests on 28 metals, its plasma frequencies missed the measured ones by 13% in the median and were mostly too high, most of all in the magnets Fe and FeSn, at 1.7 and 2.6 times the measured."}, "notes": ["BoltzTraP2 interpolated the bands from 1103 irreducible k-points. The sums over the Fermi surface are at 300 K, without spin–orbit coupling. The plasma frequency is Drude's, unscreened. All electrons are taken to have one mean free path λ, which isn't calculated. Correlations that make electrons heavier are left out."], "values": {"plasma_frequency_eV": 7.72, "rms_fermi_velocity_1e5_m_per_s": 9.15, "resistivity_times_mean_free_path_1e-16_ohm_m2": 7.92, "lowest_plasma_frequency_eV": 7.68, "highest_plasma_frequency_eV": 7.81, "resistivity_times_mean_free_path_along_best_axis_1e-16_ohm_m2": 7.78, "resistivity_times_mean_free_path_along_worst_axis_1e-16_ohm_m2": 7.99}, "structure": {"cell": {"a": 4.473, "c": 2.74}, "sites": [["W", "2d", "1/3", "2/3", 0.3311], ["Mo", "1a", 0, 0, 0]], "relaxed_in": "r²SCAN", "starting_structure": "a calculated one from the Alexandria database"}, "ground_state": {"method": "r²SCAN", "program": "dft", "energy_above_hull_meV_per_atom": 6, "magnetic_order": "none"}, "notes_on_the_results": {"notes": ["The plasma frequency is 7.68 eV in the ab plane and 7.81 along c, with a root mean square of 7.72. On their own k-mesh, these sums have 0.43 states per eV and atom at the Fermi level.", "The resistivity times λ is 7.99 × 10⁻¹⁶ Ω m² in the ab plane and 7.78 along c, with a harmonic mean of 7.92."]}, "run_times": {"this_property": ["r²SCAN single point with band energies, 5 runs (3 atoms, 1,050 k-points): from 7 s (bands at 192 k-points) to 11 s (bands at 1,103 k-points) on 4 vCPUs (AMD EPYC), summing to 41 s.", "BoltzTraP2, band interpolation and Boltzmann transport, 3 runs (3 atoms, 5 bands): from 15 s (449 irreducible k-points) to 20 s (1,103 irreducible k-points) on 4 vCPUs (AMD EPYC), summing to 51 s.", "Together these used 6.1 vCPU-minutes."]}}